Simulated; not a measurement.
{"formula": "SrZnNiF6", "space_group": "P-31c", "property": "band gap and magnetic moments under pressure", "method": {"name": "r²SCAN+U (U = 2.4 eV on Ni), from cells of slightly less and more volume with the shape and atoms relaxed, at 0 K", "program": "dft", "known_error": "In our tests of r²SCAN on nine mostly stiff crystals without moments, the gap's dE/d ln V was on average 1.0 eV from the measured one and its dE/dP 7 meV per GPa, though a soft crystal's error per GPa can be many times that, and those tests say nothing of a magnet's slopes."}, "notes": ["The remaining notes are on the crystal's structure and ground state.", "In our tests on five chlorides and bromides, the gap in r²SCAN with a U was up to 1.5 eV too narrow. We have tested no fluoride, whose gap may be several eV too narrow.", "r²SCAN+U can choose the wrong magnetic order, or give one to a crystal that really has none."], "caution": "Some of these results are doubtful; see the notes after them.", "structure": {"cell": {"a": 5.279, "c": 10.448}, "sites": [["Sr", "2b", 0, 0, 0], ["Zn", "2c", "1/3", "2/3", 0.25], ["Ni", "2d", "2/3", "1/3", 0.25], ["F", "12i", 0.0031, 0.3658, 0.6434]], "relaxed_in": "r²SCAN+U (U = 2.4 eV on Ni)", "starting_structure": "a calculated one from the Alexandria database"}, "values": {"gap_slope_with_pressure_meV_per_GPa": 29.0, "gap_slope_with_log_volume_eV": -2.2, "least_direct_gap_slope_with_log_volume_eV": null, "log_moment_slope_with_log_volume": -0.01, "hydrostatic_bulk_modulus_GPa": 75.8}, "ground_state": {"method": "r²SCAN+U", "program": "dft", "energy_above_hull_meV_per_atom": 13, "band_gap_eV": 5.37, "magnetic_order": "ferromagnetic", "kind_of_order_is_decided_in_this_method": false}, "notes_on_the_results": {"notes": ["With 2% less and more volume (steps of 0.02 in ln V), and the shape and atoms relaxed, in the same magnetic order, the pressure changes by +1.56 and −1.47 GPa, which is a bulk modulus of 75.8 GPa. Each 1% of volume changes a by 0.23% and c by 0.53%.", "The r²SCAN+U gap changes by +43 meV when squeezed and by −45 meV when stretched, so dE/d ln V is −2.20 eV and dE/dP is 29.0 meV per GPa.", "The least direct gap changes by +31 meV when squeezed and by −45 meV when stretched. Those make no single slope. The squeezed side alone gives a dE/d ln V of −1.57 eV and the stretched side −2.26, and neither counts as a result.", "The integral of the spin density's size, which is 0.23 μB per atom, changes by +0.02% when squeezed and by −0.02% when stretched, so d ln m/d ln V is −0.01. The net moment doesn't change.", "The remaining notes are on the crystal's structure and ground state.", "The magnetic order is undecided, since the lowest states are too close to rank with confidence.", "The gap depends on the order: in r²SCAN+U and on the same k-points, another state, with opposed spins and no net moment, has a gap that is 0.05 eV wider."]}, "run_times": {"this_property": ["r²SCAN+U relaxation in a fixed cell, 7 runs (18 atoms, 196 k-points, spin-polarised): from 15 s (1 step) to 32 s (4 steps) on 16 vCPUs (AMD EPYC), summing to 2.6 min.", "r²SCAN+U single point with band energies, 3 runs (18 atoms, 196 k-points, bands at 32 k-points, spin-polarised): 17 to 19 s each on 16 vCPUs (AMD EPYC), summing to 54 s.", "Together these used 55 vCPU-minutes."]}}